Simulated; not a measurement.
{"formula": "MnPaO5", "space_group": "C2/c", "property": "relaxed structure and formation energy", "method": {"name": "r²SCAN", "program": "dft", "known_error": "On compounds of Pa to Cm in our tests, with or without rVV10, it missed over 50 measured formation enthalpies by 0.07 to 0.08 eV per atom and 147 volumes by 2.2% on average. Its competing phases and elements may have used any of our builds. Put on one zero, their energies agreed within 0.13 meV per atom in nine of ten, but about one magnetic run in fifty ended in another state."}, "notes": ["A learned potential took the relaxation's first steps, and DFT finished it. No distortion of lower symmetry was looked for, except any that an order of spins or orbitals brings, so the crystal may be unstable against one.", "The values with spin–orbit coupling rest on a further run, with no atom moved and the spins started along c. All the others leave it out. With Pa to Cm we haven't tested the coupling's effect on the formation energy against measurement, and it can differ much between functionals and between programs.", "The hull is built from a list of measured and predicted phases of these elements, in the same method. Most of those were relaxed by a learned potential and then loosely by DFT, which in a few left the potential's cell as it was.", "In our tests the cohesive energies of 22 transition metals missed by 0.4 eV per atom on average, and a compound carries its elements' errors in proportion.", "In our tests the cohesive energies of Th to Cm missed by up to 1 eV per atom.", "The states at the Fermi level are averaged over about 0.1 eV.", "A label such as O1 counts that element's sites, in the structure's order.", "Our list of phases has no other structure of this formula, so none was compared.", "Few compounds of Pa have been made, so a missing competing phase is likelier than usual.", "Protactinium has no stable isotope, so this crystal is radioactive.", "Without a U, r²SCAN can turn an insulating oxide or halide with moments into a metal.", "r²SCAN can give a metal moments that are too large, or that the real one lacks, and can choose the wrong order."], "caution": "Some of these results are doubtful; see the notes after them.", "structure": {"cell": {"a": 8.557, "b": 6.289, "c": 7.311, "beta": 115.12}, "sites": [["Mn", "4a", 0, 0, 0], ["Pa", "4e", 0, 0.4534, 0.25], ["O", "4e", 0, 0.0695, 0.25], ["O", "8f", 0.0161, 0.2914, 0.9711], ["O", "8f", 0.2382, 0.0298, 0.6226]], "relaxed_in": "r²SCAN", "before_relaxation": {"source": "a calculated one from the Alexandria database", "space_group": "C2/c", "cell": {"a": 8.697, "b": 6.38, "c": 7.433, "beta": 115.28}, "sites": [["Mn", "4a", 0, 0, 0], ["Pa", "4e", 0, 0.4524, 0.25], ["O", "4e", 0, 0.0806, 0.25], ["O", "8f", 0.012, 0.2958, 0.9677], ["O", "8f", 0.2408, 0.0286, 0.6238]]}}, "values": {"formation_energy_eV_per_atom": -2.585, "energy_above_hull_meV_per_atom": 202, "cohesive_energy_eV_per_atom": 5.99, "band_gap_eV": 0.0, "states_at_fermi_level_per_eV_per_atom": 0.53, "unenhanced_sommerfeld_coefficient_mJ_per_K2_per_mol_of_atoms": 1.24, "density_g_per_cm3": 6.82, "volume_Å3_per_atom": 12.72, "magnetic_order": "ferromagnetic", "kind_of_order_is_decided_in_this_method": false, "net_moment_μB_per_formula_unit": 2.0, "formation_energy_with_spin_orbit_eV_per_atom": -2.605, "band_gap_with_spin_orbit_eV": 0.0, "states_at_fermi_level_with_spin_orbit_per_eV_per_atom": 0.61, "dimensions_of_bonding": 3, "is_polar": false, "nearest_neighbours_Å": {"Mn–O": 1.86, "Pa–O": 2.03}, "neighbours": {"Mn": "6 O (4 at 1.86 and 2 at 1.88 Å) [MnO₆ octahedron, angles 85 to 95°]", "Pa": "7 O at 2.03 to 2.41 Å [distorted PaO₇ pentagonal bipyramid]", "O1": "2 Mn at 1.88 Å (153° apart) and 1 Pa at 2.41 Å", "O2": "1 Mn at 1.86 Å and 2 Pa at 2.24 and 2.34 Å", "O3": "1 Mn at 1.86 Å and 1 Pa at 2.03 Å"}, "shortest_distances_of_other_pairs_Å": {"Mn–Pa": 3.39, "Mn–Mn": 3.66, "Pa–Pa": 3.7}, "lowest_mixture_of_other_formulas": [{"formula": "Pa2O5", "space_group": "R-3m", "share_of_atoms": 0.5, "formation_energy_eV_per_atom": -3.848, "structure_is_from": "our own calculations"}, {"formula": "MnO2", "space_group": "P4_2/mnm", "share_of_atoms": 0.429, "formation_energy_eV_per_atom": -2.008, "structure_is_from": "the Materials Project"}, {"formula": "O2", "space_group": "C2/m", "share_of_atoms": 0.071, "formation_energy_eV_per_atom": -0.028, "structure_is_from": "the Materials Project"}], "energy_above_that_mixture_meV_per_atom": 202}, "notes_on_the_results": {"notes": ["Through its 6 O, Mn shares edges with 2 Pa, and corners with 2 Mn (Mn–O–Mn 153°) and 4 Pa. Through its 7 O, Pa shares edges with 2 Mn and 2 Pa, and corners with 4 Mn.", "The formation energy is relative to antiferromagnetic δ-Mn (lower in r²SCAN than its usual form), tetragonal Pa and O₂ molecules.", "The magnetic order is undecided, since the lowest states are too close to rank with confidence."]}, "run_times": {"relaxation_and_ground_state": ["The learned potential PET-OMat, first guess at the structure, which DFT may not use (14 atoms): 11 s on 4 vCPUs (AMD EPYC).", "r²SCAN single point, 2 runs (14 atoms): 9 s (128 k-points, light settings) and 26 s (63 k-points, spin-polarised) on 4 vCPUs (Intel Xeon).", "r²SCAN single point, 19 runs (spin-polarised): from 10 s (14 atoms, 128 k-points, light settings) to 2.1 min (28 atoms, 280 k-points) on 16 vCPUs, summing to 15 min.", "r²SCAN relaxation, 7 runs (spin-polarised): from 62 s (14 atoms, 576 k-points, 6 steps) to 4.5 min (28 atoms, 120 k-points, 14 steps) on 16 vCPUs, summing to 18 min.", "r²SCAN single point with band energies, 2 runs (14 atoms, 576 k-points, spin-polarised): 30 s (bands at 29 k-points) and 53 s (bands at 369 k-points) on 16 vCPUs (Intel Xeon).", "r²SCAN single point with density of states (14 atoms, 128 k-points, 1,024-point k-mesh for the density of states, spin-polarised): 20 s on 16 vCPUs (Intel Xeon).", "r²SCAN+SOC single point with density of states (14 atoms, 128 k-points, 1,024-point k-mesh for the density of states): 82 s on 16 vCPUs (Intel Xeon).", "Together these used 9.8 vCPU-hours."]}}